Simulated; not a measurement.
{"material": "amorphous SiO₂/largely crystalline HfO₂ with an oxide layer of 75% Gd and 25% Th", "family": "dipole layers between amorphous silica and largely crystalline hafnia", "design": {"dopant": "Gd", "codopant": "Th", "share": 25}, "added_cations_1e14_per_cm2": {"Gd": 5.44, "Th": 1.81}, "method": "Learned potentials made this structure. NEP89 quenched the two films, and PET-MAD relaxed them, and then, with every mass set to 25 u, melted the middle of the stack at 5000 K, held it at 3200 K for 4.5 ps, cooled it to 1400 K in 9 ps and then to 100 K, and relaxed it. r²SCAN in VASP at 420 eV (PAW, Γ point, dipole correction) then relaxed it for up to 12 steps, towards 0.12 eV/Å. Atoms tagged 0 stayed where the potentials put them, and those tagged 2 moved as one body. A threshold shift is the vacuum step of a blank, which is the same stack with a layer of HfO₂, less this stack's. The learned potential is poor for open 4f shells, so it melted Y in place of Gd, and only the DFT relaxation tells the two apart. There Gd is trivalent, with its 4f electrons held in the core, so their levels are left out of the gap. Our DFT code has no PAW file of Eu, Gd or Yb with 4f in the core, so VASP calculated these cells. The undoped ones are our DFT code's.", "check_against_measurements": "This method missed its check: for six elements, differences between mean shifts were 0.32 V off, where 0.25 was allowed and predicting no change gives 0.44. That supports a large change's direction, and not its size. The other quantities are unchecked. Measured with Gd alone, in other stacks: about −0.35 V from a cap of unknown dose, though +0.11 V without the gate's silicon overlayer (Caraveo-Frescas et al., Applied Physics Letters, 2012). No measured shift was compared for Th.", "limits": "There is no silicon channel, gate metal or fixed charge, and the layer was put at the interface by hand. The potentials have no explicit long-range electrostatics. PET-MAD's energies favour large dipoles more than r²SCAN's do, so it probably exaggerates differences between layers. The slab's free faces can set its gap. The melt's height is fixed by an assumed volume for each oxide, which the added thickness mostly repeats.", "note": "This is one small glass. Its step scatters from glass to glass by 0.6 to 1.2 V, depending on the layer, so only the mean of many is a prediction. A state's shares are of its weight inside VASP's PAW spheres, and another division would give other shares.", "zero_of_the_shifts": "The blank only adds HfO₂ to HfO₂, which should shift nothing, yet its vacuum step lies 0.26 ± 0.05 V from that of the stack with no layer, for an unknown cause. So the zero of these shifts is unsure by about that much, and those from the blank were mostly more negative than the measured ones.", "threshold_shift_of_all_cells_V": {"mean": -0.355, "standard_error": 0.073, "cells": 128, "mean_from_the_stack_with_no_layer": -0.09}, "r2SCAN": {"vacuum_step_hafnia_less_silica_eV": -1.908, "slab_gap_eV": 3.525, "highest_filled_state_shares": {"Si": 0.01, "O": 0.93, "Hf": 0.04, "Th": 0.0, "Gd": 0.02}, "lowest_empty_state_shares": {"Si": 0.0, "O": 0.14, "Hf": 0.77, "Th": 0.01, "Gd": 0.08}, "threshold_shift_V": -0.113, "largest_force_left_eV_per_angstrom": 0.26, "dopants": {"Gd": {"effective_coordination_number": 5.48, "oxygen_bond_angstrom": 2.317, "share_of_its_oxygens_on_Si": 0.3, "share_of_its_oxygens_on_Hf": 0.63}, "Th": {"effective_coordination_number": 5.61, "oxygen_bond_angstrom": 2.336, "share_of_its_oxygens_on_Si": 0.0, "share_of_its_oxygens_on_Hf": 0.75}}, "Si_O_Si_bridges": 44, "oxygens_on_one_Si": 8, "O_O_bonds": 0}, "structure_from_the_learned_potentials": {"cell_angstrom": [10.5, 10.5, 29.0], "elements": "Si O O Si O O Si O O O O O O O O O O O Si Si O Si O O O O Si Si O O Si O O Si Si O Si O Si Si O O O O Si Si O O O O O O O Si Si O O O Si Si Si O O Si O O O Si O O O Si O Hf Hf O Hf O O O Hf O O Hf O O O O O O Hf Hf Hf O O O O Hf O Hf Hf O O Hf Hf O O Hf O Hf Hf O Hf O Hf O Hf O O O O O Hf O O Hf O O O Hf O O O O O O O O O O O Hf O Hf O Th O O O O Gd O Gd Gd O O O O O Gd Gd Gd O Th O", "tags": "110110010111001001101111011001000100010100000111100100100011011010001010111222122112212221121211222211121221122221121111221122121121211221221112111111111111111111111", "positions_angstrom": [[4.348, 0.416, 11.222], [3.367, 6.549, 9.696], [6.627, 9.704, 5.235], [10.091, 0.901, 11.2], [6.056, 6.395, 12.251], [6.718, 4.893, 7.429], [4.509, 2.993, 8.142], [5.887, 2.943, 8.986], [7.6, 8.615, 7.527], [0.418, 1.196, 12.567], [3.276, 7.833, 11.966], [7.312, 9.948, 9.71], [5.556, 5.339, 5.092], [1.045, 4.351, 5.753], [4.177, 10.038, 9.811], [8.348, 3.036, 8.092], [1.243, 9.675, 5.366], [7.647, 4.53, 10.084], [8.985, 4.876, 10.982], [0.204, 8.68, 6.143], [3.399, 10.461, 12.398], [7.292, 10.171, 11.322], [4.055, 1.987, 10.924], [1.279, 7.928, 10.034], [4.457, 6.346, 7.212], [8.568, 0.579, 11.688], [2.372, 7.08, 10.863], [7.862, 9.688, 6.312], [9.864, 2.401, 6.056], [10.238, 4.765, 9.942], [4.021, 10.445, 8.252], [7.293, 3.114, 5.644], [2.915, 6.08, 5.119], [0.61, 3.394, 9.679], [3.371, 5.82, 8.274], [4.822, 3.277, 6.563], [7.117, 3.914, 8.673], [0.142, 10.215, 10.217], [1.555, 5.878, 6.008], [5.144, 5.198, 12.886], [3.652, 4.265, 8.692], [3.831, 10.454, 5.132], [1.917, 5.953, 7.59], [3.85, 1.557, 8.341], [6.113, 4.17, 6.09], [3.22, 3.189, 11.597], [6.801, 7.357, 9.826], [8.541, 6.337, 11.665], [5.903, 0.348, 11.712], [1.891, 1.73, 5.984], [5.171, 9.845, 7.27], [1.928, 3.496, 10.619], [8.015, 0.734, 6.801], [0.844, 2.901, 6.489], [7.156, 7.196, 11.406], [9.223, 9.119, 5.634], [2.683, 10.059, 7.416], [0.941, 3.118, 8.103], [0.15, 8.828, 9.37], [7.708, 8.506, 9.101], [2.395, 0.167, 5.93], [1.755, 8.6, 14.408], [7.394, 8.681, 12.022], [8.362, 2.306, 6.622], [1.605, 6.077, 11.951], [4.749, 7.971, 5.213], [0.517, 7.113, 5.751], [4.431, 6.442, 5.598], [9.208, 8.115, 9.56], [0.293, 8.938, 7.75], [10.159, 2.214, 10.254], [5.069, 9.499, 5.671], [9.569, 3.957, 15.14], [5.87, 2.068, 19.663], [6.07, 9.152, 19.788], [3.671, 9.104, 22.088], [4.789, 7.355, 22.377], [6.154, 0.352, 23.85], [9.053, 9.005, 17.608], [3.67, 5.609, 22.089], [4.786, 0.354, 22.375], [6.209, 4.266, 13.705], [7.399, 3.323, 19.228], [7.452, 9.098, 23.478], [3.671, 2.106, 22.087], [2.068, 1.586, 18.83], [8.922, 5.601, 22.089], [6.198, 2.098, 21.891], [8.596, 0.348, 23.9], [4.791, 2.016, 18.028], [5.29, 0.279, 16.925], [2.204, 9.102, 23.482], [0.548, 5.588, 19.466], [3.347, 3.856, 23.901], [6.791, 9.687, 16.183], [5.14, 3.9, 20.249], [8.596, 3.847, 23.899], [4.786, 3.857, 22.375], [8.601, 7.35, 23.906], [7.449, 2.097, 23.476], [2.522, 6.895, 13.572], [10.074, 0.339, 20.252], [2.5, 5.794, 19.166], [2.201, 2.104, 23.477], [4.039, 6.851, 18.467], [0.905, 3.855, 23.851], [8.923, 9.098, 22.088], [9.734, 8.989, 19.498], [4.856, 7.485, 20.279], [10.04, 7.35, 22.38], [10.036, 3.849, 22.376], [0.952, 9.093, 21.898], [7.451, 5.599, 23.478], [3.203, 0.011, 17.049], [6.76, 5.153, 19.81], [3.353, 7.357, 23.908], [2.791, 2.057, 16.835], [10.223, 7.242, 20.277], [8.431, 5.613, 18.678], [3.481, 3.977, 16.592], [6.2, 9.096, 21.894], [6.159, 7.35, 23.851], [8.425, 0.303, 16.679], [0.797, 3.834, 17.909], [6.155, 3.853, 23.849], [2.201, 5.605, 23.481], [4.771, 0.309, 20.292], [0.948, 2.098, 21.893], [6.767, 0.32, 18.665], [0.288, 2.098, 19.466], [6.199, 5.6, 21.893], [9.912, 10.298, 15.517], [0.949, 5.598, 21.895], [10.207, 3.87, 20.239], [9.562, 1.602, 17.954], [3.347, 0.356, 23.9], [8.92, 2.097, 22.085], [7.245, 5.047, 16.133], [0.91, 7.349, 23.856], [0.905, 0.354, 23.85], [4.753, 8.887, 18.199], [1.888, 5.244, 16.65], [1.015, 9.018, 18.519], [10.037, 0.349, 22.376], [1.389, 5.506, 14.754], [0.332, 8.347, 16.16], [5.772, 5.942, 18.244], [2.639, 2.825, 13.054], [2.996, 6.913, 16.753], [7.27, 2.03, 16.368], [8.276, 5.367, 14.127], [4.182, 5.869, 14.01], [2.795, 10.071, 19.128], [0.609, 3.414, 13.625], [4.478, 1.558, 15.544], [4.267, 4.447, 11.75], [1.503, 2.032, 15.374], [7.711, 8.158, 19.498], [0.324, 6.342, 17.553], [2.014, 0.402, 13.832], [5.562, 3.512, 15.696], [7.662, 7.123, 17.2], [9.322, 4.128, 12.389], [8.854, 3.742, 17.213], [8.99, 7.116, 15.449]]}, "structure_after_r2SCAN": {"cell_angstrom": [10.5, 10.5, 29.0], "elements": "Si O O Si O O Si O O O O O O O O O O O Si Si O Si O O O O Si Si O O Si O O Si Si O Si O Si Si O O O O Si Si O O O O O O O Si Si O O O Si Si Si O O Si O O O Si O O O Si O Hf Hf O Hf O O O Hf O O Hf O O O O O O Hf Hf Hf O O O O Hf O Hf Hf O O Hf Hf O O Hf O Hf Hf O Hf O Hf O Hf O O O O O Hf O O Hf O O O Hf O O O O O O O O O O O Hf O Hf O Th O O O O Gd O Gd Gd O O O O O Gd Gd Gd O Th O", "tags": "110110010111001001101111011001000100010100000111100100100011011010001010111222122112212221121211222211121221122221121111221122121121211221221112111111111111111111111", "positions_angstrom": [[4.304, 0.43, 11.217], [3.331, 6.612, 9.669], [6.627, 9.704, 5.235], [10.024, 0.87, 11.09], [6.008, 6.381, 12.271], [6.718, 4.893, 7.429], [4.509, 2.993, 8.142], [5.887, 2.942, 8.99], [7.6, 8.615, 7.527], [0.483, 1.072, 12.374], [3.193, 7.668, 12.112], [7.313, 9.936, 9.719], [5.556, 5.339, 5.092], [1.045, 4.351, 5.753], [4.179, 10.05, 9.809], [8.348, 3.036, 8.092], [1.243, 9.675, 5.366], [7.6, 4.624, 10.026], [8.963, 4.93, 10.863], [0.204, 8.68, 6.143], [3.328, 10.411, 12.335], [7.247, 10.184, 11.326], [3.998, 2.012, 10.944], [1.278, 8.008, 10.101], [4.457, 6.346, 7.212], [8.536, 0.575, 11.697], [2.332, 7.056, 10.88], [7.862, 9.688, 6.312], [9.864, 2.401, 6.056], [10.206, 4.798, 9.823], [4.021, 10.445, 8.252], [7.293, 3.114, 5.644], [2.915, 6.08, 5.119], [0.516, 3.375, 9.642], [3.371, 5.82, 8.274], [4.822, 3.277, 6.563], [7.117, 3.914, 8.673], [0.007, 10.225, 10.066], [1.555, 5.878, 6.008], [4.945, 5.182, 12.632], [3.652, 4.265, 8.692], [3.831, 10.454, 5.132], [1.917, 5.953, 7.59], [3.85, 1.557, 8.341], [6.113, 4.17, 6.09], [3.152, 3.248, 11.533], [6.747, 7.377, 9.838], [8.489, 6.336, 11.64], [5.865, 0.382, 11.712], [1.891, 1.73, 5.984], [5.171, 9.845, 7.27], [1.759, 3.388, 10.688], [8.015, 0.734, 6.801], [0.844, 2.901, 6.489], [7.102, 7.216, 11.416], [9.223, 9.119, 5.634], [2.683, 10.059, 7.416], [0.941, 3.118, 8.103], [0.118, 8.788, 9.35], [7.691, 8.491, 9.1], [2.395, 0.167, 5.93], [1.282, 8.36, 14.2], [7.333, 8.695, 12.035], [8.362, 2.306, 6.622], [1.482, 6.004, 11.836], [4.749, 7.971, 5.213], [0.517, 7.113, 5.751], [4.431, 6.442, 5.598], [9.188, 8.039, 9.538], [0.293, 8.938, 7.75], [10.027, 2.216, 10.185], [5.069, 9.499, 5.671], [9.225, 3.71, 14.95], [5.019, 1.688, 19.188], [5.196, 8.778, 19.271], [2.761, 8.716, 21.562], [3.879, 6.967, 21.85], [5.244, -0.036, 23.323], [8.217, 8.632, 17.133], [2.76, 5.221, 21.562], [3.876, -0.034, 21.848], [5.87, 3.969, 13.192], [6.524, 2.929, 18.744], [6.542, 8.71, 22.951], [2.761, 1.718, 21.56], [1.263, 1.079, 18.609], [8.012, 5.213, 21.562], [5.288, 1.71, 21.364], [7.686, -0.04, 23.373], [3.914, 1.627, 17.583], [4.426, -0.097, 16.475], [1.294, 8.714, 22.955], [-0.31, 5.224, 19.026], [2.437, 3.468, 23.374], [5.944, 9.307, 15.767], [4.259, 3.504, 19.754], [7.686, 3.459, 23.372], [3.876, 3.469, 21.848], [7.691, 6.962, 23.379], [6.539, 1.71, 22.949], [2.256, 6.67, 13.594], [9.175, -0.062, 19.765], [1.64, 5.477, 18.607], [1.291, 1.717, 22.95], [3.231, 6.461, 17.936], [-0.005, 3.467, 23.324], [8.013, 8.71, 21.562], [8.838, 8.602, 19.007], [3.905, 7.16, 19.759], [9.13, 6.962, 21.854], [9.126, 3.462, 21.849], [0.042, 8.705, 21.371], [6.541, 5.211, 22.951], [2.312, -0.277, 16.616], [5.921, 4.755, 19.306], [2.443, 6.969, 23.381], [1.956, 1.856, 16.746], [9.344, 6.854, 19.785], [7.573, 5.242, 18.249], [2.736, 3.685, 16.245], [5.29, 8.708, 21.367], [5.249, 6.962, 23.324], [7.574, -0.052, 16.228], [0.282, 3.247, 17.548], [5.245, 3.465, 23.322], [1.291, 5.217, 22.954], [3.919, -0.089, 19.794], [0.038, 1.71, 21.366], [5.917, -0.039, 18.201], [-0.533, 1.699, 19.04], [5.289, 5.212, 21.366], [9.075, 9.965, 15.092], [0.039, 5.211, 21.368], [9.318, 3.491, 19.708], [8.758, 1.21, 17.512], [2.437, -0.032, 23.373], [8.01, 1.709, 21.558], [6.583, 4.684, 15.671], [-0.0, 6.961, 23.33], [-0.005, -0.034, 23.324], [3.916, 8.488, 17.66], [1.065, 4.858, 16.278], [0.129, 8.548, 18.031], [9.127, -0.039, 21.849], [0.879, 5.279, 14.358], [-0.455, 8.069, 15.685], [4.95, 5.556, 17.763], [2.769, 3.059, 13.1], [2.244, 6.541, 16.192], [6.543, 1.691, 15.888], [7.868, 5.009, 13.764], [4.01, 5.615, 13.908], [1.927, 9.544, 18.695], [0.429, 3.186, 13.375], [3.718, 1.123, 15.07], [4.057, 4.613, 11.411], [0.963, 1.782, 15.082], [6.838, 7.801, 19.021], [-0.527, 5.843, 17.108], [1.901, 0.071, 13.844], [4.617, 3.189, 14.92], [6.801, 6.783, 16.647], [9.197, 4.01, 12.166], [8.01, 3.344, 16.774], [8.282, 6.843, 14.995]]}, "run_times": ["melt and quench of 2 cells with the learned potential PET-MAD, 64 runs (165 atoms): 2,091 to 6,829 s each on 4 vCPUs (AMD EPYC, Intel Xeon).", "r²SCAN relaxation in VASP, 128 runs (165 atoms): 1,042 to 4,880 s each on 16 vCPUs (AMD EPYC, Intel Xeon).", "HSE06 single point in VASP, 4 runs (165 atoms): 1,781 to 2,546 s each on 16 vCPUs (AMD EPYC)."]}